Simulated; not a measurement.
{"formula": "BiAuS2", "space_group": "P1", "property": "relaxed structure and formation energy", "method": {"name": "r²SCAN+rVV10", "program": "dft"}, "notes": ["A learned potential took the relaxation's first steps, and DFT finished it. No distortion of lower symmetry was looked for, except any that an order of spins or orbitals brings, so the crystal may be unstable against one.", "The values with spin–orbit coupling rest on a further run, with no atom moved. All the others leave it out. In our tests on four compounds of Pb, formation energies lay 0.12 eV per atom below measured enthalpies on average without the coupling, and 0.03 below with it.", "The hull is built from a list of measured and predicted phases of these elements, in the same method. Most of those were relaxed by a learned potential and then loosely by DFT, which in a few left the potential's cell as it was.", "In our tests the cohesive energies of 22 transition metals missed by 0.4 eV per atom on average, and a compound carries its elements' errors in proportion.", "Without spin–orbit coupling, which lowers free atoms of Tl, Pb, Bi and Po, the cohesive energy is too high.", "A label such as Bi1 counts that element's sites, in the structure's order.", "The formation energy is relative to rhombohedral Bi, fcc Au and orthorhombic S₈.", "Without spin–orbit coupling, the gap in r²SCAN+rVV10 of a compound of Pb, Bi or Po can be far wider than the real one, as it is in PbTe and Bi₂Te₃.", "With spin–orbit coupling a gap in r²SCAN+rVV10 is usually too narrow, so it needn't be nearer the real one than the gap without."], "values": {"formation_energy_eV_per_atom": -0.187, "energy_above_hull_meV_per_atom": 118, "cohesive_energy_eV_per_atom": 3.32, "band_gap_eV": 1.08, "gap_is_direct": false, "least_direct_gap_eV": 1.53, "density_g_per_cm3": 7.25, "volume_Å3_per_atom": 26.91, "magnetic_order": "none", "formation_energy_with_spin_orbit_eV_per_atom": -0.104, "band_gap_with_spin_orbit_eV": 0.61, "least_direct_gap_with_spin_orbit_eV": 1.0, "dimensions_of_bonding": 3, "is_polar": true, "nearest_neighbours_Å": {"Au–S": 2.28, "Bi–S": 2.64}, "neighbours": {"Bi1": "6 S at 2.67 to 3.06 Å [BiS₆ octahedron, uneven bonds, angles 73 to 109°]", "Bi2": "5 S at 2.64 to 2.92 Å and 1 Au at 3.12 Å", "Au1": "2 S at 2.29 Å (167° apart)", "Au2": "2 S at 2.28 and 2.31 Å (156° apart) and 1 Bi at 3.12 Å", "S1 and S2": "1 Au at 2.28 to 2.29 Å and 2 Bi at 2.64 to 2.73 Å", "S3": "1 Au at 2.29 Å and 4 Bi at 2.90 to 3.06 Å", "S4": "1 Au at 2.31 Å and 3 Bi (1 at 2.75, 1 at 2.79 and 1 at 2.85 Å)"}, "shortest_distances_of_other_pairs_Å": {"Bi–Bi": 3.66, "Au–Au": 3.8}, "lowest_mixture_of_other_formulas": [{"formula": "Bi2S3", "space_group": "Pnma", "share_of_atoms": 0.625, "formation_energy_eV_per_atom": -0.454, "structure_is_from": "the Materials Project"}, {"formula": "AuS", "space_group": "C2/m", "share_of_atoms": 0.25, "formation_energy_eV_per_atom": -0.089, "structure_is_from": "our own calculations"}, {"formula": "Au", "share_of_atoms": 0.125}], "energy_above_that_mixture_meV_per_atom": 118}, "structure": {"cell": {"a": 3.979, "b": 7.441, "c": 8.081, "alpha": 68.13, "beta": 76.21, "gamma": 81.8}, "sites": [["Bi", "1a", 0, 0, 0], ["Bi", "1a", 0.1953, 0.2134, 0.5029], ["Au", "1a", 0.355, 0.5788, 0.7405], ["Au", "1a", 0.6776, 0.5006, 0.1768], ["S", "1a", 0.0301, 0.8614, 0.727], ["S", "1a", 0.464, 0.7897, 0.208], ["S", "1a", 0.5652, 0.2731, 0.7488], ["S", "1a", 0.8242, 0.1712, 0.2737]], "relaxed_in": "r²SCAN+rVV10", "before_relaxation": {"source": "a calculated one from the Alexandria database", "space_group": "P1", "cell": {"a": 4.079, "b": 7.544, "c": 8.37, "alpha": 69.6, "beta": 77.32, "gamma": 79.57}, "sites": [["Bi", "1a", 0, 0, 0], ["Bi", "1a", 0.1657, 0.1949, 0.5174], ["Au", "1a", 0.3547, 0.5669, 0.7443], ["Au", "1a", 0.6537, 0.4866, 0.2086], ["S", "1a", 0.0397, 0.8545, 0.7396], ["S", "1a", 0.4897, 0.7983, 0.1949], ["S", "1a", 0.5492, 0.2571, 0.7537], ["S", "1a", 0.7858, 0.1576, 0.2956]]}}, "notes_on_the_results": {"notes": ["Through its 6 S, Bi1 shares a face with 1 Bi, edges with 2 Bi, and corners with 4 Bi (Bi–S–Bi 131 to 133°). Through its 5 S, Bi2 shares a face with 1 Bi, edges with 2 Bi, and corners with 4 Bi (Bi–S–Bi 131 to 133°). That count leaves out Au.", "Another structure of this formula, one built by analogy with a form of AgBiS₂, in space group P3_221, lies 63 meV per atom below the crystal. That structure has a formation energy of −0.251 eV per atom and 24.4 Å³ per atom, and is listed with 12 atoms in its primitive cell. On its own mesh of k-points, that structure's gap is 0.9 eV in r²SCAN+rVV10 (a full calculation, which looks between those k-points, may find it up to 1 eV narrower, or closed).", "No moments survive from a start with parallel spins.", "The band gap is indirect, from a point near k = (−0.23, 0.24, 0.41) to a point near k = (0, 0.06, −0.41). The least direct gap lies at a point near k = (0, −0.29, 0.27). Here k is in the reciprocal axes of the conventional cell."], "on_the_method": {"known_error": "On compounds with a large volume per atom in our tests, it missed measured formation enthalpies by 0.06 eV per atom and volumes by 1.7% on average. Its competing phases and elements may have used any of our builds. Put on one zero, their energies agreed within 0.13 meV per atom in nine of ten, but about one magnetic run in fifty ended in another state."}}, "run_times": {"relaxation_and_ground_state": ["The learned potential PET-MAD, first guess at the structure, which DFT may not use (8 atoms): 15 s on 4 vCPUs (AMD EPYC).", "r²SCAN+rVV10 single point, 2 runs (8 atoms): 30 s (48 k-points, spin-polarised) and 34 s (36 k-points) on 4 vCPUs (Intel Xeon).", "r²SCAN+rVV10 single point (8 atoms, 192 k-points): 12 s on 16 vCPUs (Intel Xeon).", "r²SCAN+rVV10 relaxation (8 atoms, 48 k-points, 9 steps): 18 s on 16 vCPUs (Intel Xeon).", "r²SCAN+rVV10 single point with band energies, 3 runs (8 atoms, 48 k-points): from 5 s (bands at 60 k-points) to 19 s (bands at 185 k-points) on 16 vCPUs, summing to 35 s.", "r²SCAN+rVV10+SOC single point with band energies, 2 runs (8 atoms, 36 k-points): 14 s (bands at 14 k-points) and 24 s (with a search for the band edges over many further k-points) on 16 vCPUs (Intel Xeon).", "Together these used 33 vCPU-minutes."]}}